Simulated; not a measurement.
{"title": "The residual resistivity of TiSi2 (C54) with F on sites of Si, 2.9 for each 100 of all its sites, which is 4% of its Si sites", "composition, at.%": {"Ti": 33.3, "Si": 63.8, "F": 2.9}, "the perfect crystal": "TiSi2 (C54), Fddd (70)", "series": ["The residual resistivity of TiSi2 (C54) with F on sites of Si", "The residual resistivity of TiSi2 (C54) with defects, about 3 for each 100 of all the crystal's sites", "The residual resistivity of silicides with F on sites of Si, about 3 for each 100 of all the crystal's sites"], "method": "The Kubo–Greenwood formula, summed by our own script on the levels and velocities of plane-wave PAW DFT in VASP 6.6.1, in r²SCAN, PBEsol and LDA, all on structures that PBEsol relaxed at 520 eV on 2×2×2 k-points. Each method has one self-consistent run on each cell, on 8 other inequivalent k-points, at 400 eV, with a Gaussian smearing of 0.1 eV and the PBE PAW datasets F, Si and Ti_pv. The runs have no spin, and no moments were tried. A periodic cell conducts perfectly by itself, so each one's conductivity, as a mean over directions, was summed with an added scattering rate η of 0.1 to 0.5 eV (a Lorentzian's half width), and fitted to 1/(ρ + aη) + cη. The result is the cells' mean ρ, and the extrapolation is our own. The atoms are at rest, so it leaves out phonons, as well as grain boundaries, surfaces, spin–orbit coupling and localisation beyond the cell.", "structures found by": "Three supercells of different shapes each had 70 Ti and 140 Si sites. In each, 6 random Si atoms were replaced by F. Each cell was shaken and relaxed on the learned potential PET-MAD, and PBEsol then relaxed its atoms and its cell. The disorder is frozen in, and wasn't annealed. We didn't calculate whether the crystal would hold so much, or would hold it in this form, so a real film may instead have other defects, clusters or a second phase.", "our tests": "We compared about 680 of our results with about 3 defects for each 100 sites, in PBEsol, with the dilute limit by another method and program, which they needn't match exactly. In hosts with ample carriers, about 530 defects with no spin gave a median of 0.99 times that limit, with four fifths between 0.78 and 1.22 times, and all between 0.3 and 2.5. Another 70 weak scatterers, whose limit is under 5 µΩ·cm, gave 0.8 to 2.3 times, and 34 that were run with spin 0.2 to 1.9. In semimetals and other hosts with few carriers, 46 gave 0.1 to 3.3 times. That leaves out the cases that we call unresolved and ten whose guests lay in another place, and no larger amount was compared. The functionals share these errors, so their spread is no bound on them.", "lab check": "This method narrowly passed its lab check on crystals. r²SCAN (or PBEsol, for three with moments) was off by a factor of 1.32 on average, where our limit for passing is 1.35, against the measured residual resistivities of 21 crystals with 2 to 26% of vacancies or solutes. It gave 0.6 to 1.3 times the measured value, but 3.5 times for one nitride whose perfect crystal is unstable. It put in the right order all ten pairs that differ only in amount, and whose measured values differ by over 20%. None had interstitials or exchanged atoms, and none was of NiAl, TiN, Ru, Mo, Rh or Ir.", "results": {"r²SCAN": {"the residual resistivity, in µΩ·cm": 82.6, "the same from each cell alone, µΩ·cm": [76.3, 96.8, 74.8], "the same from η of 0.2 to 0.6 eV, µΩ·cm": 86.6, "the same for the perfect crystal, which should give zero, µΩ·cm": 1.1, "states at the Fermi level, per eV and atom": 0.34, "the perfect crystal's states there": 0.36}, "PBEsol": {"the residual resistivity, in µΩ·cm": 80.4, "the same from each cell alone, µΩ·cm": [73.1, 95.2, 72.8], "the same from η of 0.2 to 0.6 eV, µΩ·cm": 84.7, "the same for the perfect crystal, which should give zero, µΩ·cm": 1.4, "states at the Fermi level, per eV and atom": 0.38, "the perfect crystal's states there": 0.39}, "LDA": {"the residual resistivity, in µΩ·cm": 80.6, "the same from each cell alone, µΩ·cm": [73.3, 95.3, 73.2], "the same from η of 0.2 to 0.6 eV, µΩ·cm": 85.1, "the same for the perfect crystal, which should give zero, µΩ·cm": 1.4, "states at the Fermi level, per eV and atom": 0.38, "the perfect crystal's states there": 0.4}}, "the methods' range, as % of their mean": 3, "the resistivity over the number of defects for each 100 of all the sites, µΩ·cm": {"r²SCAN": 29, "PBEsol": 28, "LDA": 28}, "each element's rough share of the states at the Fermi level within the atoms' spheres, in r²SCAN, %": {"Ti": 81, "Si": 18, "F": 1}, "the relaxed cells, in PBEsol": {"density, g/cm³": 4.14, "the perfect crystal's density, g/cm³": 4.18, "swelling over the perfect crystal with as many sites, % by volume (unsure by 0.5 points or more)": 0.2, "the largest principal strain of any cell against the perfect crystal, at equal volumes, % (unsure by up to 2 points)": 0.5, "rms move of the atoms from their sites, Å": 0.12, "shortest and typical distance from an atom of the first element to the nearest of the second, Å": {"F–F": [2.27, 4.77], "F–Ti": [2.07, 2.15], "F–Si": [2.56, 2.65], "Ti–Ti": [2.93, 3.14], "Ti–Si": [2.46, 2.53], "Si–Si": [2.38, 2.5]}}, "the first cell": {"vectors, Å": [[-4.767, -12.243, 4.256], [4.766, 4.073, 12.745], [-11.939, 8.168, 4.249]], "atoms, Å": [["F", -10.66, 8.43, 6.39], ["F", -1.21, -0.27, 10.69], ["F", -2.46, -1.81, 4.23], ["F", -8.24, -8.51, 6.43], ["F", -8.27, 8.42, 10.72], ["F", -7.23, 9.87, 12.62], ["Si", -3.58, -8.92, 6.34], ["Si", -14.2, -2.49, 12.85], ["Si", -2.39, -5.36, 8.47], ["Si", -3.62, -3.37, 6.39], ["Si", -3.67, -0.68, 6.54], ["Si", -2.37, -2.69, 8.48], ["Si", -2.38, 2.73, 8.52], ["Si", -1.21, 0.68, 6.28], ["Si", -1.23, 3.36, 6.33], ["Si", 0.03, 1.28, 8.45], ["Si", -4.78, -5.42, 12.74], ["Si", -3.6, -7.44, 10.6], ["Si", -3.6, -4.77, 10.6], ["Si", -2.38, -6.82, 12.7], ["Si", -2.49, -1.37, 12.87], ["Si", -1.19, -3.33, 10.59], ["Si", -0.01, -2.74, 12.7], ["Si", -0.01, 2.73, 12.75], ["Si", 1.32, 0.72, 10.52], ["Si", 1.16, 3.36, 10.6], ["Si", 2.4, 1.34, 12.7], ["Si", -2.33, -5.44, 16.82], ["Si", -1.18, -7.48, 14.81], ["Si", -1.18, -4.78, 14.8], ["Si", -4.83, -10.89, 4.16], ["Si", -4.76, -5.41, 4.25], ["Si", 1.19, -3.36, 14.84], ["Si", 1.18, -0.7, 14.83], ["Si", -2.39, -6.82, 4.23], ["Si", -1.16, -3.35, 2.08], ["Si", -1.23, -0.67, 2.03], ["Si", -11.83, 5.4, 8.45], ["Si", -4.79, -9.48, 8.43], ["Si", -6.0, 0.7, 6.39], ["Si", -5.98, 3.38, 6.42], ["Si", -4.81, 1.36, 8.49], ["Si", -9.52, -5.43, 12.76], ["Si", -3.58, 4.76, 6.37], ["Si", -8.35, -4.8, 10.64], ["Si", -2.39, 5.4, 8.5], ["Si", -7.17, -1.35, 12.78], ["Si", -5.99, -3.38, 10.65], ["Si", -6.01, -0.7, 10.66], ["Si", -4.8, -2.76, 12.77], ["Si", -4.78, 2.74, 12.77], ["Si", -3.69, 0.74, 10.62], ["Si", -3.57, 3.37, 10.64], ["Si", -2.44, 1.35, 12.77], ["Si", -2.38, 6.81, 12.77], ["Si", -1.2, 4.76, 10.62], ["Si", -5.94, -4.82, 14.92], ["Si", -0.01, 5.41, 12.76], ["Si", -4.77, -1.37, 17.04], ["Si", -3.59, -3.41, 14.88], ["Si", -3.61, -0.72, 14.92], ["Si", -2.37, -2.75, 16.98], ["Si", -7.18, -1.34, 4.27], ["Si", -1.21, 0.66, 14.82], ["Si", -1.2, 3.35, 14.88], ["Si", -4.9, -2.8, 4.23], ["Si", -4.86, 2.69, 4.37], ["Si", -3.57, 0.71, 2.14], ["Si", -2.4, 1.27, 4.2], ["Si", -7.19, -5.43, 8.49], ["Si", -5.85, -7.39, 6.36], ["Si", -5.98, -4.79, 6.38], ["Si", -4.78, -6.79, 8.51], ["Si", -4.82, -1.36, 8.56], ["Si", -8.35, 4.79, 6.42], ["Si", -12.99, -4.81, 10.67], ["Si", -7.15, 5.4, 8.55], ["Si", -11.92, -1.31, 12.8], ["Si", -10.74, -3.37, 10.71], ["Si", -10.74, -0.69, 10.64], ["Si", -9.55, -2.73, 12.83], ["Si", -9.55, 2.75, 12.76], ["Si", -8.37, 0.72, 10.65], ["Si", -8.35, 3.39, 10.64], ["Si", -7.16, 1.33, 12.77], ["Si", -7.07, 6.76, 12.78], ["Si", -5.95, 4.77, 10.66], ["Si", -5.84, 7.4, 10.66], ["Si", -4.75, 5.4, 12.77], ["Si", -9.45, -1.29, 17.01], ["Si", -8.34, -3.39, 14.92], ["Si", -8.33, -0.68, 14.88], ["Si", -7.15, -2.75, 17.03], ["Si", -7.17, 2.73, 17.01], ["Si", -5.97, 0.7, 14.9], ["Si", -5.97, 3.36, 14.89], ["Si", -4.78, 1.32, 17.02], ["Si", -9.55, 2.75, 4.28], ["Si", -3.59, 4.76, 14.89], ["Si", -3.58, 7.43, 14.91], ["Si", -7.19, 1.32, 4.27], ["Si", -11.92, -5.42, 8.52], ["Si", -10.8, -7.45, 6.41], ["Si", -10.72, -4.79, 6.41], ["Si", -9.58, -6.83, 8.54], ["Si", -9.55, -1.34, 8.53], ["Si", -8.36, -3.4, 6.4], ["Si", -8.37, -0.72, 6.4], ["Si", -7.18, -2.75, 8.53], ["Si", -7.17, 2.74, 8.53], ["Si", -13.12, 0.74, 10.61], ["Si", -1.21, -4.75, 6.34], ["Si", -11.93, 1.36, 12.75], ["Si", 0.0, -1.36, 8.36], ["Si", -10.72, 4.79, 10.61], ["Si", -10.84, 7.46, 10.55], ["Si", -9.53, 5.45, 12.72], ["Si", 2.27, 2.8, 8.43], ["Si", -13.22, -0.67, 14.8], ["Si", 0.01, -5.45, 12.71], ["Si", -10.76, 0.7, 14.89], ["Si", -10.75, 3.4, 14.85], ["Si", -9.55, 1.33, 17.01], ["Si", -9.56, 6.84, 16.96], ["Si", -8.36, 4.79, 14.87], ["Si", -8.33, 7.46, 14.8], ["Si", -7.17, 5.4, 17.0], ["Si", -7.23, 10.9, 16.93], ["Si", -5.9, 8.85, 14.98], ["Si", -10.7, -0.69, 19.15], ["Si", -9.55, 5.44, 4.3], ["Si", -14.33, -1.34, 8.51], ["Si", -8.37, 0.72, 19.17], ["Si", -13.13, -0.69, 6.38], ["Si", -11.93, -2.74, 8.53], ["Si", -11.95, 2.74, 8.49], ["Si", -10.74, 0.71, 6.39], ["Si", -10.74, 3.4, 6.38], ["Si", -9.56, 1.33, 8.52], ["Si", -9.5, 6.72, 8.5], ["Ti", -1.21, -6.09, 10.59], ["Ti", -2.41, -8.09, 8.45], ["Ti", -1.18, 1.91, 10.63], ["Ti", -2.3, -0.01, 8.6], ["Ti", -3.59, -6.16, 14.82], ["Ti", -0.02, 4.08, 8.47], ["Ti", -1.19, -2.07, 14.87], ["Ti", -2.4, -4.06, 12.71], ["Ti", -3.51, -2.0, 2.21], ["Ti", -0.05, -0.04, 12.6], ["Ti", -6.05, -10.11, 6.32], ["Ti", 2.35, 4.1, 12.68], ["Ti", -3.57, -6.14, 6.37], ["Ti", -4.77, -8.17, 4.22], ["Ti", -1.27, -2.01, 6.2], ["Ti", -2.4, -3.97, 4.22], ["Ti", 1.1, 2.06, 6.32], ["Ti", 0.18, 0.08, 4.08], ["Ti", -3.57, 6.11, 10.64], ["Ti", -4.77, 4.08, 8.53], ["Ti", -5.97, -2.06, 14.91], ["Ti", -7.17, -4.09, 12.78], ["Ti", -3.58, 2.02, 14.89], ["Ti", -4.78, -0.02, 12.78], ["Ti", -1.22, 6.1, 14.9], ["Ti", -2.38, 4.08, 12.77], ["Ti", -8.35, -6.25, 6.39], ["Ti", -4.71, -4.13, 17.11], ["Ti", -5.98, -2.03, 6.4], ["Ti", -7.16, -4.07, 4.26], ["Ti", -3.57, 2.01, 6.39], ["Ti", -4.79, -0.02, 4.27], ["Ti", -5.99, -6.12, 10.62], ["Ti", -7.23, -8.2, 8.4], ["Ti", -3.61, -2.03, 10.65], ["Ti", -4.8, -4.06, 8.5], ["Ti", -10.83, -2.08, 15.02], ["Ti", -12.01, -4.05, 12.9], ["Ti", -8.37, 2.04, 14.88], ["Ti", -9.56, 0.01, 12.78], ["Ti", -5.96, 6.11, 14.9], ["Ti", -7.16, 4.07, 12.77], ["Ti", -8.34, -2.06, 19.16], ["Ti", -4.74, 8.16, 12.8], ["Ti", -10.75, -2.04, 6.4], ["Ti", -7.16, -0.01, 17.03], ["Ti", -8.36, 2.04, 6.41], ["Ti", -4.78, 4.07, 17.02], ["Ti", -5.97, 6.11, 6.4], ["Ti", -7.18, 4.07, 4.3], ["Ti", -8.37, -2.05, 10.67], ["Ti", -9.56, -4.07, 8.55], ["Ti", -5.97, 2.04, 10.65], ["Ti", -7.17, 0.0, 8.53], ["Ti", 1.21, -2.02, 10.56], ["Ti", 0.0, -4.06, 8.47], ["Ti", -8.29, 10.18, 14.72], ["Ti", -9.4, 8.23, 12.55], ["Ti", -10.74, 2.07, 19.09], ["Ti", -11.94, -0.12, 16.96], ["Ti", -13.14, 2.06, 6.36], ["Ti", -9.55, 4.09, 16.98], ["Ti", -10.73, 6.26, 6.36], ["Ti", -7.18, 8.14, 16.99], ["Ti", -13.09, -2.01, 10.63], ["Ti", -14.39, -4.05, 8.62], ["Ti", -10.75, 2.06, 10.63], ["Ti", -11.93, -0.01, 8.51], ["Ti", -8.33, 6.21, 10.64], ["Ti", -9.55, 4.05, 8.51]]}, "run_times": ["relaxations with the learned potential PET-MAD, and not DFT, 4 runs (210 atoms): 32 to 72 s each on 4 vCPUs (AMD EPYC, Intel Xeon).", "PBEsol relaxation, in VASP, 5 runs (210 atoms): 850 to 8,023 s each on 32 vCPUs (AMD EPYC).", "r²SCAN single point with optical matrix elements, in VASP, 6 runs (210 atoms): 1,376 to 3,094 s each on 32 vCPUs (AMD EPYC, Intel Xeon).", "PBEsol single point with optical matrix elements, in VASP, 6 runs (210 atoms): 994 to 2,384 s each on 32 vCPUs (AMD EPYC, Intel Xeon).", "LDA single point with optical matrix elements, in VASP, 6 runs (210 atoms): 929 to 2,797 s each on 32 vCPUs (AMD EPYC, Intel Xeon)."]}